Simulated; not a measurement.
{"material": "amorphous Ta₅₂Ti₂₈Nb₂₀ oxide", "family": "optical oxide films and glasses", "design": {"base": "Ta", "second": "Ti", "second_percent": 28, "third": "Nb", "third_percent": 20, "fourth": null, "fourth_percent": 0}, "nominal_atomic_percent": {"Nb": 5.95, "O": 70.24, "Ta": 15.48, "Ti": 8.33}, "method": "One cell of this glass, which learned potentials quenched from the melt and DFT then relaxed. One cell's values scatter about the glass's. Springs kept the hot anions from pairing. So fast a quench leaves more disorder than a real glass has, and the composition may really crystallise or unmix. VASP then calculated the cells in r²SCAN+rVV10 at one k-point, without spin. A cell counts as relaxed if no force is over 0.15 eV/Å. A learned potential proposes how the ions follow a strain or a field, and directions in which it slides are pinned. That can leave one cell's modulus a fifth too high. The moduli are Voigt's averages, an upper bound. Neighbours are counted within 1.32 times the cation's usual distance to its three nearest anions, and their means are over the cations. The mean bond length averages each kind of bond's median. The formation energy is from the elements' crystals and molecules, whose runs had their own cutoff and k-meshes, with no correction. The electrons' responses are plain r²SCAN's. The spectrum is of independent electrons on a finer mesh, with the empty bands raised by HSE06's shift. Tauc's line is fitted where α is 30,000 to 200,000 per cm, and no gap is given where it ends well below the cells' lowest transitions. The index is at 633 nm, from ε∞ in a finite field, with that spectrum's dispersion.", "check_against_measurements": {"summary": "Against measurements on dense films and bulk glasses of oxides and oxynitrides, this method's mean error, and its root-mean-square error in a change, were: density 1% low and 5% (45 cases); Young's modulus 18% low and 21% (29 cases); index 1% high and 3% (34 cases); dielectric constant κ 3% low and 37% (76 cases); Tauc gap 13% low and 23% (31 cases, and 1 with no value). Over amorphous materials of all sorts, they were 1% high and 2% for 50 bond lengths, and 1% high and 13% for 53 coordination numbers. No formation energy or thermal conductivity was compared.", "properties": {"density": {"bar": "met", "least_change_taken_as_resolved": "12%"}, "Young's modulus": {"bar": "missed, with an error in a change of 21% (23% among films), against a bar of 11% and 64% for predicting no change", "least_change_taken_as_resolved": "26%"}, "refractive index": {"bar": "missed, with an error in a change of 4.1% among films, against a bar of 3.5% and 19% for predicting no change", "least_change_taken_as_resolved": "7%"}, "dielectric constant κ": {"bar": "missed, with an error in a change of 37% (45% among films), against a bar of 15% and 90% for predicting no change", "least_change_taken_as_resolved": "57%"}, "Tauc gap": {"bar": "missed, with an error in a change of 23%, against a bar of 9% and 39% for predicting no change", "least_change_taken_as_resolved": "26%"}, "mean bond length": {"bar": "missed, with an error in a change of 2.7% among films, against a bar of 2% and 22% for predicting no change", "least_change_taken_as_resolved": "4%"}, "mean coordination number": {"bar": "missed, with an error in a change of 13% (15% among films), against a bar of 10% and 69% for predicting no change", "least_change_taken_as_resolved": "17%"}}}, "atoms_in_the_cell": {"Nb": 6, "O": 71, "Ta": 16, "Ti": 8}, "density_g_per_cm3": 6.065, "youngs_modulus_gpa": 100.569, "mean_coordination": 5.667, "mean_bond_length_angstrom": 1.959, "formation_energy_ev_per_atom": -3.055, "static_dielectric_constant": 23.708, "refractive_index": 2.191, "tauc_gap_ev": 4.297, "bulk_modulus_gpa": 80.845, "shear_modulus_gpa": 38.9, "electronic_dielectric_constant": 4.57, "hse06_gap_between_levels_at_gamma_ev": 4.273, "failures": [], "structure_from_the_learned_potential": {"cubic_cell_side_angstrom": 11.085, "positions_angstrom": {"Nb": [[2.337, 10.548, 4.736], [0.13, 4.328, 1.504], [0.677, 5.939, 5.025], [9.844, 1.271, 10.669], [5.086, 10.446, 6.811], [9.641, 8.724, 9.738]], "O": [[1.663, 1.385, 5.644], [10.263, 1.662, 3.977], [3.264, 10.516, 6.529], [5.718, 1.383, 6.289], [10.808, 1.837, 9.017], [2.132, 0.646, 8.879], [3.376, 3.625, 5.2], [7.462, 7.39, 5.622], [10.476, 2.364, 6.764], [0.581, 0.749, 0.48], [8.311, 0.555, 0.334], [2.022, 3.036, 7.762], [10.073, 10.67, 2.437], [6.656, 4.995, 5.843], [9.751, 8.624, 7.87], [6.557, 6.676, 8.028], [0.732, 9.81, 4.966], [10.162, 2.485, 1.246], [0.069, 5.398, 2.975], [6.117, 2.904, 4.344], [2.236, 6.419, 4.144], [7.644, 0.664, 3.711], [8.938, 2.966, 10.162], [4.11, 3.482, 10.896], [1.901, 4.729, 1.01], [0.754, 3.703, 4.82], [8.637, 3.815, 3.746], [7.778, 9.369, 9.922], [10.981, 4.772, 10.656], [2.413, 9.524, 10.64], [9.106, 9.672, 5.112], [3.176, 9.128, 3.981], [0.118, 10.747, 7.17], [4.602, 8.585, 1.958], [9.164, 7.124, 3.548], [6.919, 7.076, 0.787], [5.94, 1.889, 10.392], [7.072, 3.074, 8.23], [1.072, 2.862, 2.529], [9.171, 5.306, 1.154], [5.857, 10.294, 5.038], [5.428, 0.821, 2.393], [4.869, 7.038, 4.497], [4.127, 5.935, 6.962], [1.559, 5.459, 6.611], [4.976, 5.484, 9.974], [4.741, 3.612, 7.878], [2.803, 6.574, 10.371], [0.008, 7.525, 5.664], [0.193, 7.695, 10.09], [9.583, 8.195, 0.791], [7.5, 9.016, 2.359], [8.416, 0.917, 8.891], [4.164, 5.947, 1.871], [5.87, 10.532, 0.311], [8.259, 2.741, 6.17], [10.29, 10.398, 10.052], [1.68, 0.626, 3.197], [8.595, 6.77, 9.815], [5.745, 10.878, 8.507], [3.621, 2.831, 2.536], [3.794, 1.041, 4.391], [9.427, 4.455, 8.222], [7.186, 4.753, 10.198], [5.36, 8.141, 10.317], [3.444, 0.914, 0.391], [1.946, 7.693, 1.832], [7.03, 5.731, 3.168], [6.282, 3.294, 1.511], [9.813, 5.17, 5.493], [5.206, 8.601, 6.936]], "Ta": [[4.709, 2.07, 1.188], [3.605, 7.362, 3.104], [8.195, 5.97, 4.745], [8.586, 7.026, 1.721], [9.237, 4.924, 10.012], [5.732, 0.952, 4.262], [2.314, 2.461, 3.998], [6.488, 6.721, 9.862], [5.696, 3.628, 9.576], [1.749, 7.866, 0.01], [8.56, 10.194, 3.389], [3.069, 4.289, 6.895], [0.959, 1.317, 7.512], [9.977, 3.124, 5.054], [6.991, 0.048, 9.988], [5.617, 6.84, 6.297]], "Ti": [[10.47, 9.25, 6.26], [5.957, 8.823, 0.896], [3.525, 5.22, 0.354], [2.079, 0.218, 10.6], [0.035, 1.168, 2.361], [9.053, 2.594, 8.133], [6.489, 3.14, 6.445], [6.954, 3.905, 3.019]]}}, "structure_relaxed_by_dft": {"cubic_cell_side_angstrom": 11.082, "positions_angstrom": {"Nb": [[2.333, 10.553, 4.724], [0.128, 4.326, 1.512], [0.678, 5.928, 5.004], [9.836, 1.267, 10.665], [5.058, 10.435, 6.818], [9.637, 8.712, 9.722]], "O": [[1.659, 1.385, 5.636], [10.241, 1.687, 3.957], [3.236, 10.526, 6.524], [5.705, 1.4, 6.308], [10.8, 1.84, 9.007], [2.141, 0.629, 8.886], [3.382, 3.624, 5.213], [7.459, 7.394, 5.618], [10.479, 2.335, 6.748], [0.569, 0.731, 0.478], [8.303, 0.559, 0.336], [2.031, 3.021, 7.771], [10.069, 10.668, 2.443], [6.648, 5.002, 5.82], [9.746, 8.623, 7.856], [6.555, 6.672, 8.024], [0.712, 9.833, 4.931], [10.159, 2.481, 1.243], [0.049, 5.394, 2.995], [6.096, 2.913, 4.361], [2.249, 6.395, 4.13], [7.636, 0.673, 3.699], [8.936, 2.97, 10.166], [4.132, 3.491, 10.917], [1.901, 4.757, 1.046], [0.753, 3.705, 4.817], [8.599, 3.85, 3.771], [7.764, 9.358, 9.931], [10.997, 4.731, 10.652], [2.43, 9.5, 10.627], [9.092, 9.681, 5.127], [3.172, 9.119, 3.972], [0.136, 10.724, 7.173], [4.599, 8.586, 1.949], [9.176, 7.135, 3.555], [6.925, 7.082, 0.776], [5.944, 1.886, 10.394], [7.091, 3.106, 8.237], [1.074, 2.865, 2.519], [9.193, 5.318, 1.137], [5.865, 10.308, 5.068], [5.407, 0.786, 2.405], [4.876, 7.04, 4.492], [4.126, 5.933, 6.964], [1.545, 5.454, 6.612], [4.984, 5.479, 9.969], [4.757, 3.605, 7.867], [2.809, 6.544, 10.345], [0.008, 7.524, 5.646], [0.183, 7.675, 10.083], [9.589, 8.199, 0.79], [7.505, 9.006, 2.363], [8.403, 0.923, 8.887], [4.2, 5.931, 1.883], [5.862, 10.547, 0.314], [8.247, 2.745, 6.176], [10.275, 10.398, 10.034], [1.687, 0.641, 3.188], [8.601, 6.77, 9.791], [5.737, 10.86, 8.512], [3.634, 2.822, 2.529], [3.794, 1.045, 4.397], [9.46, 4.443, 8.212], [7.201, 4.76, 10.211], [5.344, 8.135, 10.324], [3.432, 0.921, 0.383], [1.947, 7.693, 1.826], [7.037, 5.762, 3.15], [6.301, 3.279, 1.52], [9.814, 5.165, 5.5], [5.17, 8.591, 6.927]], "Ta": [[4.735, 2.038, 1.178], [3.61, 7.361, 3.105], [8.202, 5.97, 4.739], [8.584, 7.037, 1.729], [9.246, 4.916, 10.014], [5.738, 0.967, 4.27], [2.327, 2.467, 3.996], [6.492, 6.724, 9.865], [5.704, 3.638, 9.574], [1.752, 7.839, 11.081], [8.557, 10.193, 3.397], [3.053, 4.3, 6.901], [0.967, 1.306, 7.514], [9.963, 3.134, 5.068], [6.987, 0.051, 9.968], [5.624, 6.836, 6.295]], "Ti": [[10.481, 9.245, 6.245], [5.957, 8.839, 0.892], [3.527, 5.22, 0.375], [2.071, 0.191, 10.603], [0.034, 1.17, 2.361], [9.066, 2.602, 8.121], [6.455, 3.143, 6.473], [6.915, 3.929, 3.031]]}}, "run_times": ["melt and quench on the learned potential PET-MAD-S 1.6 (with VASP's single points, to correct its pressure), 6 runs (101 to 104 atoms): 5,406 to 9,394 s each on 4 vCPUs (AMD EPYC, Intel Xeon).", "r²SCAN+rVV10 relaxation in VASP, 6 runs (101 to 104 atoms): 590 to 2,038 s each on 16 vCPUs (AMD EPYC).", "r²SCAN response to a field in VASP, 4 runs (101 to 104 atoms): 1,660 to 4,119 s each on 16 vCPUs (AMD EPYC, Intel Xeon).", "r²SCAN+rVV10 force constants in VASP, 4 runs (101 to 104 atoms): 730 to 1,019 s each on 16 vCPUs (AMD EPYC, Intel Xeon).", "r²SCAN+rVV10 elastic constants in VASP, 6 runs (101 to 104 atoms): 1,093 to 1,898 s each on 16 vCPUs (AMD EPYC, Intel Xeon).", "HSE06 levels in VASP, 4 runs (101 to 104 atoms): 360 to 467 s each on 16 vCPUs (AMD EPYC, Intel Xeon).", "r²SCAN optical spectrum in VASP, 4 runs (101 to 104 atoms): 734 to 1,361 s each on 16 vCPUs (AMD EPYC, Intel Xeon).", "r²SCAN response to a field in VASP (again, by damped steps, as the Born charges had missed their sum rule) (101 atoms): 5,111 s on 16 vCPUs (AMD EPYC)."]}